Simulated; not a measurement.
{"formula": "C18H8CuF4N2O4", "space_group": "P-1", "property": "effective masses", "method": {"name": "r²SCAN+rVV10 without spin–orbit coupling or phonons, as the bare bands' conductivity masses, averaged over each edge's carriers at 300 K", "program": "The DFT code and BoltzTraP2 26.3.1"}, "notes": ["A carrier's mass is the harmonic mean over directions.", "The distance to the next band is the least at one k-point, among the states within 0.1 eV of the edge.", "A density-of-states mass is that of one band with both spins which would hold as many carriers.", "The moments are held in their order, which a real crystal may have lost at 300 K. Another order, even of nearly the same energy, can halve or double a heavy mass.", "Values are capped at 50 mₑ. A heavier mass is only rough, and the interpolation's noise can make it far too light.", "Coordinates of k are in the reciprocal axes of the conventional cell.", "The remaining notes are on the crystal's structure and ground state.", "Without a U, the gap in r²SCAN+rVV10 of a compound with moments on an open d shell can be several times too narrow.", "r²SCAN+rVV10 can choose the wrong magnetic order, or give one to a crystal that really has none."], "caution": "Some of these results are doubtful; see the notes after them.", "structure": {"cell": {"a": 8.202, "b": 9.501, "c": 10.8, "alpha": 75.43, "beta": 68.75, "gamma": 75.1}, "sites": [["N", "2i", 0.0729, 0.2607, 0.0313], ["N", "2i", 0.1062, 0.3279, 0.7762], ["H", "2i", 0.0363, 0.8638, 0.7846], ["H", "2i", 0.035, 0.2959, 0.6231], ["H", "2i", 0.0969, 0.242, 0.3371], ["H", "2i", 0.2039, 0.4828, 0.4483], ["H", "2i", 0.2999, 0.424, 0.204], ["H", "2i", 0.3503, 0.4981, 0.9595], ["H", "2i", 0.3619, 0.5629, 0.7587], ["H", "2i", 0.3676, 0.6181, 0.5195], ["Cu", "2i", 0.0291, 0.8114, 0.0756], ["C", "2i", 0.0471, 0.2185, 0.1633], ["C", "2i", 0.1249, 0.2761, 0.2295], ["C", "2i", 0.1093, 0.3577, 0.6478], ["C", "2i", 0.179, 0.3606, 0.9593], ["C", "2i", 0.1957, 0.4, 0.8156], ["C", "2i", 0.2363, 0.3767, 0.1564], ["C", "2i", 0.2025, 0.4611, 0.5521], ["C", "2i", 0.2649, 0.4192, 0.0186], ["C", "2i", 0.2649, 0.7848, 0.2273], ["C", "2i", 0.2534, 0.9188, 0.4057], ["C", "2i", 0.2924, 0.5052, 0.725], ["C", "2i", 0.2945, 0.5361, 0.5921], ["C", "2i", 0.3152, 0.8681, 0.8628], ["C", "2i", 0.3054, 0.0209, 0.4485], ["C", "2i", 0.3405, 0.8787, 0.2805], ["C", "2i", 0.4568, 0.9514, 0.7644], ["C", "2i", 0.4456, 0.0885, 0.361], ["C", "2i", 0.4882, 0.9416, 0.2006], ["O", "2i", 0.1376, 0.864, 0.185], ["O", "2i", 0.1661, 0.9451, 0.9213], ["O", "2i", 0.3251, 0.6521, 0.2305], ["O", "2i", 0.3513, 0.7319, 0.883], ["F", "2i", 0.1119, 0.8594, 0.4893], ["F", "2i", 0.2191, 0.0544, 0.5718], ["F", "2i", 0.4246, 0.0978, 0.9203], ["F", "2i", 0.5131, 0.8065, 0.5989]], "relaxed_in": "r²SCAN+rVV10", "starting_structure": "a measured one from the Crystallography Open Database"}, "values": {"electron_mass_mₑ": "over 50", "electron_masses_by_direction_mₑ": {"at 10° from c": 33, "at 26° from [110]": 40, "at 14° from [1−10]": "over 50"}, "electron_density_of_states_mass_mₑ": 8.0, "effective_density_of_conduction_states_at_300_K_per_cm3": 5.7e+20, "conduction_bottom_at": "zone-boundary point k = (0, 0, 0.5)", "distance_to_the_next_conduction_band_of_its_spin_eV": 0.03, "distance_to_the_conduction_bottom_of_the_other_spin_eV": 0.5, "hole_mass_mₑ": 23, "hole_masses_by_direction_mₑ": {"at 18° from a": 11, "at 21° from [01−1]": 42, "at 16° from [1−1−1]": "over 50"}, "hole_density_of_states_mass_mₑ": 6.2, "effective_density_of_valence_states_at_300_K_per_cm3": 3.8e+20, "valence_top_at": "zone-boundary point k = (0.5, 0, 0)", "distance_to_the_next_valence_band_of_its_spin_eV": 0.01, "distance_to_the_valence_top_of_the_other_spin_eV": 0.27}, "ground_state": {"method": "r²SCAN+rVV10", "program": "dft", "energy_above_hull_meV_per_atom": 303, "magnetic_order": "ferromagnetic", "kind_of_order_is_decided_in_this_method": false}, "notes_on_the_results": {"notes": ["Electrons, whose edge lies at the zone-boundary point k = (0, 0, 0.5): 32.8 mₑ at 10° from c, 40.0 at 26° from [110] and 290 at 14° from [1−10], with a harmonic mean of 51. Their density-of-states mass, that of one band with both spins which would hold as many carriers as all their valleys do, is 8.03 mₑ. At the edge's own wavevector, the next band of its spin lies 0.08 eV higher. Among the states within 0.1 eV of the edge, that vertical distance falls to about 0.03 eV. The other spin's edge lies about 0.50 eV higher.", "Holes, whose edge lies at the zone-boundary point k = (0.5, 0, 0): 10.6 mₑ at 18° from a, 42.3 at 21° from [01−1] and 78 at 16° from [1−1−1], with a harmonic mean of 22.9. Their density-of-states mass, that of one band with both spins which would hold as many carriers as all their valleys do, is 6.17 mₑ. At the edge's own wavevector, the next band of its spin lies 0.09 eV lower. Among the states within 0.1 eV of the edge, that vertical distance falls to about 0.01 eV. The other spin's edge lies about 0.27 eV lower.", "HSE06 puts the conduction bottom at Γ, so the electrons' masses may differ from these.", "The gap of these bands, 1.76 eV, is well under HSE06's, 3.71, but HSE06 can overstate the gaps of such compounds, so either may be the nearer.", "The remaining notes are on the crystal's structure and ground state.", "Its volume ends 6% smaller than in the measured structure from which it began. The calculation leaves out thermal and zero-point expansion.", "The magnetic order is undecided, since the lowest states are too close to rank with confidence.", "The gap depends on the order: in r²SCAN+rVV10 and on the same k-points, another state, with opposed spins and no net moment, has a gap that is 0.07 eV wider."], "on_the_method": {"known_error": "We have no test on magnets or on bands as narrow as its electrons' and holes', whose masses depend strongly on the functional, and whose real carriers often hop as small polarons."}}, "run_times": {"this_property": ["r²SCAN+rVV10 single point with band energies, 4 runs (74 atoms, 96 k-points, spin-polarised): from 1.9 min (bands at 42 k-points) to 4.9 min (bands at 320 k-points) on 16 vCPUs (AMD EPYC), summing to 14 min.", "BoltzTraP2, band interpolation and Boltzmann transport (74 atoms, 5 bands, 86 irreducible k-points): 2 s on 4 vCPUs (AMD EPYC).", "Together these used 3.8 vCPU-hours."]}}